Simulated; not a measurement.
{"pair": "Pd–In", "atomic_numbers": [46, 49], "series": ["Short-range repulsion between Pd and another atom", "Short-range repulsion between In and another atom"], "about": "The energy of two neutral atoms as they're pushed together, over that of the separate atoms in the same method. It sets how an ion scatters and slows in plasma etching, sputtering and implantation. Each value is that of the lowest electronic state found with the nuclei at rest. A real collision can be too fast to stay in that state, and can eject electrons, and in a solid the neighbours change the last few eV.", "method": "All-electron calculations in PySCF, spin-unrestricted, with scalar relativity (spin-free X2C), Gaussian nuclei, density fitting and no spin–orbit coupling. The basis is Dyall's uncontracted all-electron triple-zeta one, to which we added even-tempered diffuse functions, and d and f functions in its gaps. It has no counterpoise correction. Of the functionals, r²SCAN is the main one, and only ωB97M-V has a term for dispersion.", "search": "At each distance r²SCAN searched the spins and the numbers of filled σ, π, δ and φ orbitals, in the like double-zeta basis, with real orbitals and the symmetry C2v. It moved one electron at a time, tried the neighbouring distances' configurations and orbitals, and tried opposite spins on the two atoms. The other methods ranked up to twelve of its configurations within 2 eV of its lowest, in that basis. Its own lowest few and each of theirs were then run in the triple-zeta basis, where each method gives its lowest. They all start from r²SCAN's orbitals, so they can miss a state that it puts higher or lacks, as where Hartree–Fock would part the two spins further, or slide into another of the same symmetry. No solution's stability was tested, so one may be a saddle point, and too high. For each free atom, up to eight within 2 eV were run in every method. A d-block atom was also run from every high-spin filling of its s and d orbitals, and of their hybrids. Under about 100 eV, Hartree–Fock then made a like search of its own for the pair, and gives the lower of its two results. MP2 and CCSD(T) weren't run on that search's states.", "correlated_methods": "CCSD(T) is unrestricted MP2 in the triple-zeta basis, plus the difference between CCSD(T) and MP2 in the double-zeta one, without its highest empty orbitals. For the pair it's the lowest over the configurations that are lowest in r²SCAN, ωB97M-V or MP2. A run with an amplitude over 0.6 has broken down, and isn't counted, for the pair or for an atom. CCSD(T) also needs the same Hartree–Fock determinant in both bases. So under 100 eV it isn't given where a jump in the difference between their MP2 correlation energies suggests otherwise, as at about 0.2% of points. MP2 and CCSD(T) correlate the outer 23 of the 95 electrons, and are given only at distances where a gap still lies between those and the rest. In MP2 tests of four heavy pairs that freeze shallow shells, that raised the repulsion by up to 4% at 20 to 110 eV, and by up to 16% at a few eV.", "formulas": "ZBL, Kr–C and Molière aren't calculations of this pair. They're the general screened Coulomb formulas that simulators of sputtering and implantation use, with the last two on Firsov's screening length, as in SDTrimSP's manual (Mutzke et al., report IPP 2019-02).", "numerical_checks": "A sample of 89 pairs was searched again, about twice as widely. Atoms with open d shells are the hardest to search, and there is one such atom in 39 of those pairs, and two in 14. Of the sample's 1845 distances, the second search was over 0.05 eV lower at 5 (at worst by 0.08 eV, for Mg–La at 2.2 Å, or 4% of its energy of 2.11 eV), and the first at 4 (at worst by 0.12 eV, for Br–Zr at 2 Å, or 7.1% of its energy of -1.67 eV). At 24 test geometries of 12 pairs, a much finer grid, exact integrals on the same density, and dropping fewer nearly dependent functions each moved r²SCAN's repulsion by at most 0.004 eV, and at most 0.7%.", "lab_check": "This sort of pair hasn't been checked against measurements, which we have only for pairs of noble gases. Pairs of noble gases missed our check against 26 curves of 14 pairs, which were fitted to the scattering of fast beams between 1954 and 1974, and mostly come from one review (Leonas, Sov. Phys. Usp. 15, 266 (1973)). At the middles of those curves, from 0.4 to 78 eV, r²SCAN's closest approach is off by a mean 5.4% (the mark was 5%, the signed mean is +3.7% and the worst 13%), CCSD(T)'s by 5.4% and the ZBL formula's by 9.7%. In its changes between pairs, of a mean 0.61 Å, r²SCAN is off by 21% (the mark was a third), with the right sign in 219 of the 222 over 0.1 Å.", "free_atoms_in_r²SCAN": {"Pd": {"spin": 0, "highest_filled_level_eV": -4.03, "spin_in_other_methods": {"Hartree–Fock": 2}}, "In": {"spin": 1, "highest_filled_level_eV": -3.06}}, "energies_eV": [{"distance_Å": 0.35, "r²SCAN": 8712.5, "LDA": 8687.9, "PBE0": 8707.1, "ωB97M-V": 8713.0, "Hartree–Fock": 8726.4, "ZBL": 8819.4, "Kr–C": 8226.8, "Molière": 9244.2}, {"distance_Å": 0.4, "r²SCAN": 5996.3, "LDA": 5975.2, "PBE0": 5992.3, "ωB97M-V": 5997.0, "Hartree–Fock": 6009.1, "ZBL": 6092.1, "Kr–C": 5650.1, "Molière": 6637.9}, {"distance_Å": 0.45, "r²SCAN": 4322.0, "LDA": 4305.1, "PBE0": 4319.6, "ωB97M-V": 4323.5, "Hartree–Fock": 4333.8, "ZBL": 4326.6, "Kr–C": 3983.7, "Molière": 4869.7}, {"distance_Å": 0.5, "r²SCAN": 3211.7, "LDA": 3198.8, "PBE0": 3210.1, "ωB97M-V": 3213.6, "Hartree–Fock": 3221.9, "ZBL": 3142.8, "Kr–C": 2870.7, "Molière": 3629.3}, {"distance_Å": 0.6, "r²SCAN": 1833.2, "LDA": 1821.8, "PBE0": 1831.6, "ωB97M-V": 1834.4, "Hartree–Fock": 1843.5, "ZBL": 1747.5, "Kr–C": 1570.3, "Molière": 2084.3}, {"distance_Å": 0.7, "r²SCAN": 1046.7, "LDA": 1038.2, "PBE0": 1045.5, "ωB97M-V": 1048.0, "Hartree–Fock": 1054.1, "ZBL": 1024.2, "Kr–C": 905.8, "Molière": 1234.7}, {"distance_Å": 0.8, "r²SCAN": 620.3, "LDA": 614.4, "PBE0": 619.8, "ωB97M-V": 621.7, "Hartree–Fock": 625.8, "ZBL": 624.2, "Kr–C": 543.0, "Molière": 747.3}, {"distance_Å": 0.9, "r²SCAN": 387.2, "LDA": 383.3, "PBE0": 387.4, "ωB97M-V": 389.1, "Hartree–Fock": 391.9, "MP2": 390.3, "CCSD(T)": 390.6, "ZBL": 392.4, "Kr–C": 334.8, "Molière": 459.6}, {"distance_Å": 1.0, "r²SCAN": 249.1, "LDA": 246.0, "PBE0": 249.6, "ωB97M-V": 251.0, "Hartree–Fock": 253.6, "MP2": 251.4, "CCSD(T)": 252.0, "ZBL": 253.1, "Kr–C": 210.8, "Molière": 286.3}, {"distance_Å": 1.1, "r²SCAN": 161.9, "LDA": 159.4, "PBE0": 162.4, "ωB97M-V": 163.6, "Hartree–Fock": 165.6, "MP2": 163.6, "CCSD(T)": 164.1, "ZBL": 166.9, "Kr–C": 134.8, "Molière": 180.1}, {"distance_Å": 1.2, "r²SCAN": 106.1, "LDA": 103.7, "PBE0": 106.6, "ωB97M-V": 107.6, "Hartree–Fock": 109.4, "MP2": 107.3, "CCSD(T)": 107.8, "ZBL": 112.3, "Kr–C": 87.28, "Molière": 114.3}, {"distance_Å": 1.3, "r²SCAN": 68.74, "LDA": 66.62, "PBE0": 69.39, "ωB97M-V": 70.26, "Hartree–Fock": 72.68, "MP2": 69.3, "CCSD(T)": 70.01, "ZBL": 76.98, "Kr–C": 57.03, "Molière": 72.99}, {"distance_Å": 1.4, "r²SCAN": 43.59, "LDA": 41.75, "PBE0": 44.22, "ωB97M-V": 45.07, "Hartree–Fock": 47.32, "MP2": 43.64, "CCSD(T)": 44.46, "ZBL": 53.64, "Kr–C": 37.54, "Molière": 46.9}, {"distance_Å": 1.5, "r²SCAN": 26.91, "LDA": 25.39, "PBE0": 27.54, "ωB97M-V": 28.29, "Hartree–Fock": 30.31, "MP2": 26.87, "CCSD(T)": 27.6, "ZBL": 37.94, "Kr–C": 24.87, "Molière": 30.29}, {"distance_Å": 1.6, "r²SCAN": 16.06, "LDA": 14.77, "PBE0": 16.68, "ωB97M-V": 17.35, "Hartree–Fock": 19.16, "MP2": 15.98, "CCSD(T)": 16.66, "ZBL": 27.21, "Kr–C": 16.56, "Molière": 19.66}, {"distance_Å": 1.8, "r²SCAN": 4.454, "LDA": 3.457, "PBE0": 5.046, "ωB97M-V": 5.593, "Hartree–Fock": 7.195, "MP2": 4.434, "CCSD(T)": 4.989, "ZBL": 14.5, "Kr–C": 7.43, "Molière": 8.368}, {"distance_Å": 2.0, "r²SCAN": -0.305, "LDA": -1.119, "PBE0": 0.254, "ωB97M-V": 0.707, "Hartree–Fock": 2.174, "MP2": -0.191, "CCSD(T)": 0.217, "ZBL": 8.039, "Kr–C": 3.378, "Molière": 3.607}, {"distance_Å": 2.2, "r²SCAN": -2.081, "LDA": -2.77, "PBE0": -1.561, "ωB97M-V": -1.17, "Hartree–Fock": 0.159, "MP2": -1.83, "CCSD(T)": -1.563, "ZBL": 4.592, "Kr–C": 1.552, "Molière": 1.57}], "closest_approach": {"about": "The turning point of a head-on collision with that energy in the centre-of-mass frame, by interpolating each method's energies.", "values": [{"energy_eV": 1, "distance_Å": {"r²SCAN": 1.923, "LDA": 1.883, "PBE0": 1.953, "ωB97M-V": 1.981, "Hartree–Fock": 2.077, "MP2": 1.926, "CCSD(T)": 1.95, "ZBL": 2.784, "Kr–C": 2.314, "Molière": 2.309}, "formulas'_errors_in_%_of_r²SCAN's_distance": {"ZBL": 44.8, "Kr–C": 20.3, "Molière": 20.1}, "of_the_methods_but_Hartree–Fock": {"spread_in_%_of_r²SCAN's_distance": 5.1, "against_ZBL": "all stop the atoms closer together"}}, {"energy_eV": 3, "distance_Å": {"r²SCAN": 1.844, "LDA": 1.814, "PBE0": 1.864, "ωB97M-V": 1.883, "Hartree–Fock": 1.956, "MP2": 1.844, "CCSD(T)": 1.862, "ZBL": 2.358, "Kr–C": 2.03, "Molière": 2.044}, "formulas'_errors_in_%_of_r²SCAN's_distance": {"ZBL": 27.9, "Kr–C": 10.1, "Molière": 10.8}, "of_the_methods_but_Hartree–Fock": {"spread_in_%_of_r²SCAN's_distance": 3.8, "against_ZBL": "all stop the atoms closer together"}}, {"energy_eV": 10, "distance_Å": {"r²SCAN": 1.682, "LDA": 1.664, "PBE0": 1.693, "ωB97M-V": 1.704, "Hartree–Fock": 1.736, "MP2": 1.681, "CCSD(T)": 1.692, "ZBL": 1.925, "Kr–C": 1.725, "Molière": 1.758}, "formulas'_errors_in_%_of_r²SCAN's_distance": {"ZBL": 14.4, "Kr–C": 2.6, "Molière": 4.5}, "of_the_methods_but_Hartree–Fock": {"spread_in_%_of_r²SCAN's_distance": 2.4, "against_ZBL": "all stop the atoms closer together"}}, {"energy_eV": 30, "distance_Å": {"r²SCAN": 1.478, "LDA": 1.467, "PBE0": 1.482, "ωB97M-V": 1.488, "Hartree–Fock": 1.502, "MP2": 1.478, "CCSD(T)": 1.483, "ZBL": 1.57, "Kr–C": 1.454, "Molière": 1.502}, "formulas'_errors_in_%_of_r²SCAN's_distance": {"ZBL": 6.2, "Kr–C": -1.6, "Molière": 1.6}, "of_the_methods_but_Hartree–Fock": {"spread_in_%_of_r²SCAN's_distance": 1.4, "against_ZBL": "all stop the atoms closer together"}}, {"energy_eV": 100, "distance_Å": {"r²SCAN": 1.214, "LDA": 1.208, "PBE0": 1.215, "ωB97M-V": 1.217, "Hartree–Fock": 1.222, "MP2": 1.216, "CCSD(T)": 1.218, "ZBL": 1.23, "Kr–C": 1.168, "Molière": 1.23}, "formulas'_errors_in_%_of_r²SCAN's_distance": {"ZBL": 1.4, "Kr–C": -3.7, "Molière": 1.3}, "of_the_methods_but_Hartree–Fock": {"spread_in_%_of_r²SCAN's_distance": 0.8, "against_ZBL": "all stop the atoms closer together"}}, {"energy_eV": 300, "distance_Å": {"r²SCAN": 0.957, "LDA": 0.955, "PBE0": 0.958, "ωB97M-V": 0.959, "Hartree–Fock": 0.961, "MP2": 0.96, "CCSD(T)": 0.96, "ZBL": 0.961, "Kr–C": 0.923, "Molière": 0.99}, "formulas'_errors_in_%_of_r²SCAN's_distance": {"ZBL": 0.3, "Kr–C": -3.5, "Molière": 3.4}, "of_the_methods_but_Hartree–Fock": {"spread_in_%_of_r²SCAN's_distance": 0.5, "against_ZBL": "all stop the atoms closer together"}}, {"energy_eV": 1000, "distance_Å": {"r²SCAN": 0.708, "LDA": 0.707, "PBE0": 0.708, "ωB97M-V": 0.709, "Hartree–Fock": 0.71, "ZBL": 0.705, "Kr–C": 0.681, "Molière": 0.742}, "formulas'_errors_in_%_of_r²SCAN's_distance": {"ZBL": -0.5, "Kr–C": -3.8, "Molière": 4.7}, "of_the_methods_but_Hartree–Fock": {"spread_in_%_of_r²SCAN's_distance": 0.2, "against_ZBL": "all stop the atoms farther apart"}}, {"energy_eV": 3000, "distance_Å": {"r²SCAN": 0.512, "LDA": 0.511, "PBE0": 0.512, "ωB97M-V": 0.512, "Hartree–Fock": 0.512, "ZBL": 0.508, "Kr–C": 0.4931, "Molière": 0.534}, "formulas'_errors_in_%_of_r²SCAN's_distance": {"ZBL": -0.8, "Kr–C": -3.6, "Molière": 4.3}, "of_the_methods_but_Hartree–Fock": {"spread_in_%_of_r²SCAN's_distance": 0.2, "against_ZBL": "all stop the atoms farther apart"}}]}, "momentum_transfer_cross_section": {"about": "The classical scattering integral of 1 − cos θ over the impact area, at that energy in the centre-of-mass frame, by our own quadrature. A calculated curve counts only where it's positive, so the pair's attraction is left out. The nuclear stopping is the energy that the moving atom loses to one at rest, integrated over the impact area, and so is that area times half its loss in a head-on collision. It's for the elements' mean masses, and leaves out electronic stopping.", "values": [{"energy_eV": 100, "area_Å²": {"r²SCAN": 5.3, "LDA": 5.24, "PBE0": 5.31, "ωB97M-V": 5.33, "Hartree–Fock": 5.38, "MP2": 5.31, "CCSD(T)": 5.32, "ZBL": 5.5, "Kr–C": 4.9, "Molière": 5.35}, "formulas'_errors_in_%_of_r²SCAN's_area": {"ZBL": 3.8, "Kr–C": -7.5, "Molière": 1.1}, "nuclear_stopping": {"Pd on In": {"energy_in_the_laboratory_eV": 193, "eV_Å²": {"r²SCAN": 509.0, "ZBL": 529.0}}, "In on Pd": {"energy_in_the_laboratory_eV": 208, "eV_Å²": {"r²SCAN": 550.0, "ZBL": 570.0}}}}, {"energy_eV": 300, "area_Å²": {"r²SCAN": 3.42, "LDA": 3.4, "PBE0": 3.42, "ωB97M-V": 3.43, "Hartree–Fock": 3.44, "MP2": 3.44, "CCSD(T)": 3.44, "ZBL": 3.42, "Kr–C": 3.15, "Molière": 3.56}, "formulas'_errors_in_%_of_r²SCAN's_area": {"ZBL": 0.0, "Kr–C": -8.1, "Molière": 4.2}, "nuclear_stopping": {"Pd on In": {"energy_in_the_laboratory_eV": 578, "eV_Å²": {"r²SCAN": 987.0, "ZBL": 987.0}}, "In on Pd": {"energy_in_the_laboratory_eV": 624, "eV_Å²": {"r²SCAN": 1070.0, "ZBL": 1060.0}}}}, {"energy_eV": 1000, "area_Å²": {"r²SCAN": 1.91, "LDA": 1.9, "PBE0": 1.91, "ωB97M-V": 1.91, "Hartree–Fock": 1.92, "ZBL": 1.9, "Kr–C": 1.78, "Molière": 2.09}, "formulas'_errors_in_%_of_r²SCAN's_area": {"ZBL": -0.5, "Kr–C": -7.1, "Molière": 9.2}, "nuclear_stopping": {"Pd on In": {"energy_in_the_laboratory_eV": 1927, "eV_Å²": {"r²SCAN": 1840.0, "ZBL": 1830.0}}, "In on Pd": {"energy_in_the_laboratory_eV": 2079, "eV_Å²": {"r²SCAN": 1980.0, "ZBL": 1970.0}}}}, {"energy_eV": 3000, "area_Å²": {"r²SCAN": 1.05, "LDA": 1.05, "PBE0": 1.05, "ωB97M-V": 1.05, "Hartree–Fock": 1.05, "ZBL": 1.03, "Kr–C": 0.966, "Molière": 1.14}, "formulas'_errors_in_%_of_r²SCAN's_area": {"ZBL": -2.4, "Kr–C": -8.2, "Molière": 8.8}, "nuclear_stopping": {"Pd on In": {"energy_in_the_laboratory_eV": 5781, "eV_Å²": {"r²SCAN": 3040.0, "ZBL": 2960.0}}, "In on Pd": {"energy_in_the_laboratory_eV": 6237, "eV_Å²": {"r²SCAN": 3280.0, "ZBL": 3200.0}}}}]}, "electronic_states": {"about": "In r²SCAN. The screening is the energy as a share of the bare nuclei's repulsion. The spin is the excess of electrons with one spin over those with the other, or 2S. Where S² is well over S(S + 1), the determinant mixes several spin states, and its spin needn't be the true ground state's. Other methods' spins are given where their lowest configuration's differs. A dipole is positive if the second atom's end is. The next configuration's energy is over the lowest's, and is given only where one that was run lies within 1 eV. It has to differ in its numbers of σ, π, δ or φ electrons, or of doubly filled orbitals.", "values": [{"distance_Å": 0.35, "screening": 0.094, "electrons": "36 σ, 38 π, 17 δ, 4 φ", "spin": 5, "S²": 8.78, "highest_filled_level_eV": -4.66, "dipole_D": -1.13, "spin_in_other_methods": {"LDA": 3}, "next_configuration_eV": 0.15, "starts_tried": 23}, {"distance_Å": 0.4, "screening": 0.0739, "electrons": "36 σ, 37 π, 18 δ, 4 φ", "spin": 3, "S²": 3.77, "highest_filled_level_eV": -4.1, "dipole_D": -1.28, "spin_in_other_methods": {"Hartree–Fock": 5}, "next_configuration_eV": 0.59, "starts_tried": 24}, {"distance_Å": 0.45, "screening": 0.0599, "electrons": "36 σ, 37 π, 19 δ, 3 φ", "spin": 3, "S²": 3.76, "highest_filled_level_eV": -4.45, "dipole_D": -1.67, "spin_in_other_methods": {"LDA": 1, "Hartree–Fock": 5}, "next_configuration_eV": 0.29, "starts_tried": 30}, {"distance_Å": 0.5, "screening": 0.0495, "electrons": "37 σ, 38 π, 18 δ, 2 φ", "spin": 7, "S²": 15.76, "highest_filled_level_eV": -5.01, "dipole_D": -1.09, "next_configuration_eV": 0.59, "starts_tried": 34}, {"distance_Å": 0.6, "screening": 0.0339, "electrons": "38 σ, 40 π, 17 δ", "spin": 1, "S²": 0.76, "highest_filled_level_eV": -4.54, "dipole_D": 1.18, "starts_tried": 19}, {"distance_Å": 0.7, "screening": 0.0226, "electrons": "38 σ, 41 π, 16 δ", "spin": 1, "S²": 0.76, "highest_filled_level_eV": -2.44, "dipole_D": 1.29, "next_configuration_eV": 0.92, "starts_tried": 11}, {"distance_Å": 0.8, "screening": 0.0153, "electrons": "38 σ, 41 π, 16 δ", "spin": 1, "S²": 0.76, "highest_filled_level_eV": -4.25, "dipole_D": 0.93, "starts_tried": 10}, {"distance_Å": 0.9, "screening": 0.0107, "electrons": "37 σ, 42 π, 16 δ", "spin": 3, "S²": 3.76, "highest_filled_level_eV": -6.18, "dipole_D": -0.7, "starts_tried": 13}, {"distance_Å": 1.0, "screening": 0.00768, "electrons": "37 σ, 42 π, 16 δ", "spin": 3, "S²": 3.76, "highest_filled_level_eV": -6.13, "dipole_D": -0.91, "starts_tried": 13}, {"distance_Å": 1.1, "screening": 0.00549, "electrons": "37 σ, 42 π, 16 δ", "spin": 3, "S²": 3.76, "highest_filled_level_eV": -5.79, "dipole_D": -0.33, "starts_tried": 13}, {"distance_Å": 1.2, "screening": 0.00392, "electrons": "37 σ, 42 π, 16 δ", "spin": 3, "S²": 3.76, "highest_filled_level_eV": -5.08, "dipole_D": -0.51, "spin_in_other_methods": {"LDA": 1}, "next_configuration_eV": 0.21, "starts_tried": 15}, {"distance_Å": 1.3, "screening": 0.00275, "electrons": "38 σ, 41 π, 16 δ", "spin": 1, "S²": 0.77, "highest_filled_level_eV": -3.77, "dipole_D": -0.21, "spin_in_other_methods": {"Hartree–Fock": 3}, "next_configuration_eV": 0.47, "starts_tried": 12}, {"distance_Å": 1.4, "screening": 0.00188, "electrons": "39 σ, 40 π, 16 δ", "spin": 1, "S²": 0.76, "highest_filled_level_eV": -3.61, "dipole_D": 1.25, "next_configuration_eV": 0.24, "starts_tried": 12}, {"distance_Å": 1.5, "screening": 0.00124, "electrons": "39 σ, 40 π, 16 δ", "spin": 1, "S²": 0.76, "highest_filled_level_eV": -3.73, "dipole_D": 1.17, "next_configuration_eV": 0.6, "starts_tried": 8}, {"distance_Å": 1.6, "screening": 0.000792, "electrons": "39 σ, 40 π, 16 δ", "spin": 1, "S²": 0.76, "highest_filled_level_eV": -3.82, "dipole_D": 1.03, "next_configuration_eV": 0.85, "starts_tried": 7}, {"distance_Å": 1.8, "screening": 0.000247, "electrons": "39 σ, 40 π, 16 δ", "spin": 1, "S²": 0.76, "highest_filled_level_eV": -3.96, "dipole_D": 0.71, "starts_tried": 13}, {"distance_Å": 2.0, "screening": -1.88e-05, "electrons": "39 σ, 40 π, 16 δ", "spin": 1, "S²": 0.76, "highest_filled_level_eV": -4.06, "dipole_D": 0.53, "starts_tried": 13}, {"distance_Å": 2.2, "screening": -0.000141, "electrons": "39 σ, 40 π, 16 δ", "spin": 1, "S²": 0.76, "highest_filled_level_eV": -4.12, "dipole_D": 0.56, "starts_tried": 14}]}, "convergence_with_the_basis": [{"distance_Å": 0.5, "r²SCAN_eV": {"double_zeta": 3242.2, "triple_zeta": 3211.7, "quadruple_zeta": 3195.3}, "triple_over_quadruple_in_%": 0.5}, {"distance_Å": 1.0, "r²SCAN_eV": {"double_zeta": 254.1, "triple_zeta": 249.1, "quadruple_zeta": 247.9}, "triple_over_quadruple_in_%": 0.5}, {"distance_Å": 1.5, "r²SCAN_eV": {"double_zeta": 27.32, "triple_zeta": 26.91, "quadruple_zeta": 26.83}, "triple_over_quadruple_in_%": 0.3}, {"distance_Å": 1.8, "r²SCAN_eV": {"double_zeta": 4.583, "triple_zeta": 4.454, "quadruple_zeta": 4.422}, "triple_over_quadruple_in_%": 0.7}], "against_VASP": {"about": "How close VASP's PAW files can come. These are other runs than those above: r²SCAN without spin and with Fermi smearing of 0.3 eV, for the pair and its atoms, so that both codes treat spin and occupations alike. The values are free energies. VASP had its PBE-made files, a cubic box of 11 Å and the stated cutoff. Its error is against PySCF with all electrons, and includes those of its frozen cores, its overlapping spheres, its cutoff and its box, and that of PySCF's basis. The box's reached 3.5% in tests with Cs, at 3 eV. VASP's error is given as a percentage only where the all-electron repulsion is over 3 eV. A null is a run that didn't converge or finish, as VASP's may not where its spheres overlap far.", "values": [{"distance_Å": 1.0, "all_electrons_eV": 250.1, "VASP_eV": {"Pd and In at 400 eV": 29.06, "Pd_pv and In_d at 400 eV": 100.5, "Pd_sv_GW and In_sv_GW at 900 eV": 274.7}, "error_in_%": {"Pd and In at 400 eV": -88.4, "Pd_pv and In_d at 400 eV": -59.8, "Pd_sv_GW and In_sv_GW at 900 eV": 9.8}}, {"distance_Å": 1.1, "all_electrons_eV": 162.9, "VASP_eV": {"Pd and In at 400 eV": 18.73, "Pd_pv and In_d at 400 eV": 63.01, "Pd_sv_GW and In_sv_GW at 900 eV": 168.7}, "error_in_%": {"Pd and In at 400 eV": -88.5, "Pd_pv and In_d at 400 eV": -61.3, "Pd_sv_GW and In_sv_GW at 900 eV": 3.5}}, {"distance_Å": 1.2, "all_electrons_eV": 106.5, "VASP_eV": {"Pd and In at 400 eV": 12.64, "Pd_pv and In_d at 400 eV": 43.51, "Pd_sv_GW and In_sv_GW at 900 eV": 106.6}, "error_in_%": {"Pd and In at 400 eV": -88.1, "Pd_pv and In_d at 400 eV": -59.1, "Pd_sv_GW and In_sv_GW at 900 eV": 0.1}}, {"distance_Å": 1.3, "all_electrons_eV": 68.98, "VASP_eV": {"Pd and In at 400 eV": 9.083, "Pd_pv and In_d at 400 eV": 32.38, "Pd_sv_GW and In_sv_GW at 900 eV": 68.49}, "error_in_%": {"Pd and In at 400 eV": -86.8, "Pd_pv and In_d at 400 eV": -53.1, "Pd_sv_GW and In_sv_GW at 900 eV": -0.7}}, {"distance_Å": 1.4, "all_electrons_eV": 43.88, "VASP_eV": {"Pd and In at 400 eV": 6.942, "Pd_pv and In_d at 400 eV": 24.71, "Pd_sv_GW and In_sv_GW at 900 eV": 43.76}, "error_in_%": {"Pd and In at 400 eV": -84.2, "Pd_pv and In_d at 400 eV": -43.7, "Pd_sv_GW and In_sv_GW at 900 eV": -0.3}}, {"distance_Å": 1.5, "all_electrons_eV": 27.33, "VASP_eV": {"Pd and In at 400 eV": 5.436, "Pd_pv and In_d at 400 eV": 18.45, "Pd_sv_GW and In_sv_GW at 900 eV": 27.38}, "error_in_%": {"Pd and In at 400 eV": -80.1, "Pd_pv and In_d at 400 eV": -32.5, "Pd_sv_GW and In_sv_GW at 900 eV": 0.2}}, {"distance_Å": 1.6, "all_electrons_eV": 16.51, "VASP_eV": {"Pd and In at 400 eV": 4.078, "Pd_pv and In_d at 400 eV": 13.0, "Pd_sv_GW and In_sv_GW at 900 eV": 16.56}, "error_in_%": {"Pd and In at 400 eV": -75.3, "Pd_pv and In_d at 400 eV": -21.3, "Pd_sv_GW and In_sv_GW at 900 eV": 0.3}}, {"distance_Å": 1.8, "all_electrons_eV": 4.902, "VASP_eV": {"Pd and In at 400 eV": 1.343, "Pd_pv and In_d at 400 eV": 4.692, "Pd_sv_GW and In_sv_GW at 900 eV": 4.906}, "error_in_%": {"Pd and In at 400 eV": -72.6, "Pd_pv and In_d at 400 eV": -4.3, "Pd_sv_GW and In_sv_GW at 900 eV": 0.1}}, {"distance_Å": 2.0, "all_electrons_eV": 0.126, "VASP_eV": {"Pd and In at 400 eV": -0.781, "Pd_pv and In_d at 400 eV": 0.179, "Pd_sv_GW and In_sv_GW at 900 eV": 0.117}}, {"distance_Å": 2.2, "all_electrons_eV": -1.666, "VASP_eV": {"Pd and In at 400 eV": -1.905, "Pd_pv and In_d at 400 eV": -1.647, "Pd_sv_GW and In_sv_GW at 900 eV": -1.675}}, {"distance_Å": 2.4, "all_electrons_eV": -2.17, "VASP_eV": {"Pd and In at 400 eV": -2.262, "Pd_pv and In_d at 400 eV": -2.171, "Pd_sv_GW and In_sv_GW at 900 eV": -2.175}}]}, "run_times": ["a free atom's levels in PySCF, in r²SCAN and then Hartree–Fock, to choose its frozen core, 2 runs (1 atoms): 3 to 4 s each on 16 vCPUs (AMD EPYC).", "all-electron runs of a free atom in PySCF: a search of its configurations in r²SCAN, and then LDA, PBE0, ωB97M-V, Hartree–Fock, MP2 and CCSD(T), 2 runs (1 atoms): 30 to 70 s each on 16 vCPUs (AMD EPYC).", "all-electron runs of the pair at each distance in PySCF: a search of its configurations in r²SCAN, and then LDA, PBE0, ωB97M-V, Hartree–Fock, MP2 and CCSD(T) (2 atoms): 3,652 s on 32 vCPUs (Intel Xeon).", "a search of the pair's configurations, in all-electron Hartree–Fock in PySCF (2 atoms): 2,344 s on 16 vCPUs (AMD EPYC).", "all-electron runs of a free atom in PySCF, from each high-spin filling of its s and d orbitals: r²SCAN, LDA, PBE0, ωB97M-V, Hartree–Fock, MP2 and CCSD(T) (1 atoms): 49 s on 16 vCPUs (AMD EPYC).", "a wider search of the pair's configurations, in all-electron r²SCAN in PySCF (2 atoms): 1,198 s on 32 vCPUs (Intel Xeon).", "all-electron r²SCAN single points without spin in PySCF, of the pair and its atoms (2 atoms): 190 s on 16 vCPUs (AMD EPYC)."]}